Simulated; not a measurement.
{"formula": "BaSiAs2", "space_group": "I-42d", "property": "lattice thermal conductivity", "of": {"temperature_K": 600}, "method": {"name": "the phonons' Boltzmann equation with three-phonon, four-phonon and isotope scattering, and wave-like tunnelling between branches, on forces from r²SCAN+rVV10", "program": "The DFT code, phono3py 4.13 and FourPhonon 1.3, with our own scripts for the force constants", "known_error": "In our test of r²SCAN near 300 K on 7 crystals with such strongly damped phonons, it was typically a factor of 1.4 from the measured value, and mostly too low."}, "notes": ["The crystal is taken as perfectly ordered, and any mixing of its elements on one kind of site, as in a solid solution, would usually lower the conductivity, and greatly if their masses differ widely.", "The conductivity is a mean over directions, for the perfect lattice as it is at 0 K, whether or not that survives to this temperature.", "The force constants were fitted to the forces in 140 randomly displaced supercells, with Born charges found by perturbation theory with r²SCAN.", "The strongest bonds set the cubic forces' share, which says little of a loosely held atom.", "The carriers' medians are weighted by the heat that each mode carries, and that of the free path needn't be the product of the other two. These medians follow whichever modes still carry the heat, so more scattering can raise them.", "Branches are counted from the lowest at each wavevector.", "The phonons' mesh has 1,458 wavevectors, and a listed mode's share of the heat is that of all its equivalent wavevectors together. The modes nearest Γ also stand for the longer waves that the mesh misses, so their shares, and those of the lowest frequencies, depend on the mesh. The four-phonon rates are sampled at random, so the lifetime and share of a mode that is scattered mostly that way can be far off.", "Tunnelling between branches is in the conductivity, and is left out of the shares of the heat and of the medians.", "Wavevectors q are in the reciprocal axes of the conventional cell."], "caution": "Some of these results are doubtful; see the notes after them.", "values": {"conductivity_W_per_m_K": 0.91, "conductivity_by_axis_W_per_m_K": {"a": 1.1, "b": 1.1, "c": 0.58}, "isotopically_pure_conductivity_W_per_m_K": 0.92, "conductivity_in_100_nm_grains_W_per_m_K": 0.78, "conductivity_by_axis_within_one_100_nm_grain_W_per_m_K": {"a": 0.93, "b": 0.93, "c": 0.49}, "frequency_below_which_heat_is_carried_in_100_nm_grains_cm-1": {"50%": 53, "90%": 155}, "percent_of_heat_by_the_lowest_three_branches_in_100_nm_grains": 55, "lattice_thermal_diffusivity_mm2_per_s": 0.6, "isochoric_heat_capacity_MJ_per_m3_K": 1.52, "heat_carriers": {"median_free_path_nm": 5.6, "median_speed_km_per_s": 2.0, "median_lifetime_ps": 3.2, "percent_of_heat_capacity_that_carries_half_the_heat": 1.3}, "frequency_below_which_heat_is_carried_cm-1": {"50%": 45, "90%": 145}, "percent_of_heat_by_frequency_cm-1": {"0 to 20": 12, "20 to 40": 34, "40 to 60": 15, "60 to 80": 10, "80 to 100": 5, "100 to 120": 7, "120 to 140": 6, "140 to 160": 3, "160 to 180": 3, "180 to 200": 3, "over 200": 2}, "percent_of_heat_by_branch": {"1": 15, "2": 19, "3": 27, "4": 1, "5": 3, "6": 5, "7 to 24": 29}, "modes_that_carry_the_most_heat": [{"branch": 3, "at": "q = (1/9, 0, 0)", "equivalent_wavevectors": 4, "frequency_cm-1": 24, "speed_km_per_s": 4.7, "lifetime_ps": 27, "percent_of_heat": 7.6}, {"branch": 3, "at": "q = (1/9, 0, 1/9)", "equivalent_wavevectors": 8, "frequency_cm-1": 29, "speed_km_per_s": 4.2, "lifetime_ps": 14, "percent_of_heat": 5.2}, {"branch": 3, "at": "q = (1/9, 1/9, 1/9)", "equivalent_wavevectors": 8, "frequency_cm-1": 38, "speed_km_per_s": 4.3, "lifetime_ps": 5.9, "percent_of_heat": 2.1}, {"branch": 1, "at": "q = (1/9, 0, 1/9)", "equivalent_wavevectors": 8, "frequency_cm-1": 15, "speed_km_per_s": 2.1, "lifetime_ps": 20, "percent_of_heat": 1.9}, {"branch": 3, "at": "q = (0, 0, 1/9)", "equivalent_wavevectors": 2, "frequency_cm-1": 16, "speed_km_per_s": 3.3, "lifetime_ps": 27, "percent_of_heat": 1.7}, {"branch": 2, "at": "q = (1/9, 1/9, 0)", "equivalent_wavevectors": 4, "frequency_cm-1": 17, "speed_km_per_s": 2.4, "lifetime_ps": 25, "percent_of_heat": 1.6}, {"branch": 3, "at": "q = (1/9, 1/9, 0)", "equivalent_wavevectors": 4, "frequency_cm-1": 33, "speed_km_per_s": 4.5, "lifetime_ps": 6.4, "percent_of_heat": 1.4}, {"branch": 1, "at": "q = (1/9, 0, 0)", "equivalent_wavevectors": 4, "frequency_cm-1": 11, "speed_km_per_s": 2.2, "lifetime_ps": 23, "percent_of_heat": 1.4}], "heat_capacity_weighted_anharmonic_linewidth_percent_of_frequency": 4.0, "cubic_forces_at_classical_thermal_displacements_percent_of_harmonic": 26, "four_phonon_percent_of_heat_carrying_phonons_scattering": 15, "tunnelling_percent_of_conductivity": 16}, "structure": {"cell": {"a": 7.331, "c": 7.954}, "sites": [["Ba", "4a", 0, 0, 0], ["Si", "4b", 0, 0, 0.5], ["As", "8d", 0.3483, 0.25, 0.125]], "relaxed_in": "r²SCAN+rVV10", "starting_structure": "a calculated one from the Alexandria database"}, "ground_state": {"method": "r²SCAN+rVV10", "program": "dft", "energy_above_hull_meV_per_atom": 23, "magnetic_order": "none"}, "notes_on_the_results": {"notes": ["The conductivity would be 17% higher without four-phonon scattering, and unchanged in the relaxation-time approximation.", "Our own correction for the longest sound waves, which phono3py's mesh samples poorly, gives 10% of the conductivity.", "The grains' walls are taken to scatter every phonon. The conductivity in grains includes 0.14 W/(m K) of tunnelling, which was calculated again with the walls' scattering added to the modes' widths. The values by axis within one grain include tunnelling.", "Tunnelling isn't calculated again for the mean values without four-phonon scattering and with one isotope of each element, but is held at 0.14 W/(m K).", "By the fitted force constants, the lowest optical mode at Γ is 68 cm⁻¹, with 61% of its kinetic energy on As and 38% on Ba; and the lowest mode of the waves that double the cell, at the zone-boundary point q = (0, 0, 1), is 37 cm⁻¹, with 56% of its kinetic energy on As and 41% on Ba. Under 40 cm⁻¹ the fit can be off by tens of cm⁻¹, and can hide a weak instability. A mode can be low because its atoms are heavy, so these shares needn't show which atom is held most loosely.", "At 600 K its phonons are strongly damped. Heat then also shifts their frequencies, which is left out, and can change the value by a third or more.", "A separate calculation of its harmonic spectrum, by frozen waves, found no imaginary mode at its own wavevectors.", "The remaining notes are on the crystal's structure and ground state.", "The crystal lies 23 meV per atom above another structure of this formula, one from Alexandria in space group C2/c.", "At its size, the gap in r²SCAN+rVV10 is typically 20 to 40% too narrow, by our tests, and can be under half the real one."]}, "run_times": {"this_property": ["Drawing of randomly displaced supercells: 1 s on 4 vCPUs (Intel Xeon).", "r²SCAN+rVV10 single point, 110 runs: from 5 s (32 atoms, 2×2×2 k-mesh) to 26 s (40 atoms, 9 k-points) on 16 vCPUs, summing to 24 min.", "r²SCAN+rVV10 single point, 34 runs (24 atoms): from 16 s (9 k-points) to 64 s (12 k-points) on 4 vCPUs (Intel Xeon), summing to 20 min.", "r²SCAN DFPT permittivity and Born charges with their ground state (8 atoms, 192 k-points, further k-points of its own for the field's response): 82 s on 16 vCPUs (Intel Xeon).", "phono3py and FourPhonon, phonon Boltzmann transport with three-phonon scattering and randomly sampled four-phonon processes, after a fit of force constants to given forces (8 atoms, 1,458 three-phonon q-points): 4.8 min on 16 vCPUs (AMD EPYC).", "Together these used 9.5 vCPU-hours."]}}